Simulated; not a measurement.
{"formula": "RhO(PO4)", "space_group": "C2/c", "property": "electric field gradients and quadrupole couplings", "method": {"name": "r²SCAN", "program": "dft", "known_error": "In our tests on 74 crystals, none a known magnet or with a U, 83 quadrupole couplings lay typically 10% from the measured ones, but small ones can be far off, and in four salts with nearly degenerate d orbitals Fe's Mössbauer splittings were mostly 1.6 to 3 times too large."}, "notes": ["The gradients are for atoms at rest. Vzz is the tensor's principal value of largest size. A coupling is the size of eQVzz/h, for the isotope's tabulated quadrupole moment Q (Stone, IAEA, INDC(NDS)-0833, 2021). A site's number counts its element's sites in the structure's order.", "The gradients are those of the magnetic state, whose order, uneven filling of the orbitals or slight distortion can give a site a gradient or an asymmetry that the structure's symmetry forbids. Where it makes a site's atoms differ, the largest is given. An NQR line leaves out the hyperfine field of that order, which would split it.", "The remaining notes are on the crystal's structure and ground state.", "Without a U, r²SCAN can turn an insulating oxide or halide with moments into a metal.", "r²SCAN can give a metal moments that are too large, or that the real one lacks, and can choose the wrong order."], "caution": "Some of these results are doubtful; see the notes after them.", "values": {"sites": {"Rh": {"Vzz_1e21_V_per_m2": 5.39, "asymmetry": 0.43}, "P": {"Vzz_1e21_V_per_m2": 0.52, "asymmetry": 0.37}, "O1": {"Vzz_1e21_V_per_m2": 5.41, "asymmetry": 0.79, "Vzz_axis": "at 22° to its shortest bond (to Rh)", "isotope": "17O", "quadrupole_coupling_size_MHz": 3.35, "highest_NQR_line_MHz": 0.918}, "O2": {"Vzz_1e21_V_per_m2": 10.9, "asymmetry": 0.57, "Vzz_axis": "at 32° to its shortest bond (to P)", "isotope": "17O", "quadrupole_coupling_size_MHz": 6.78, "highest_NQR_line_MHz": 1.93}, "O3": {"Vzz_1e21_V_per_m2": 11.8, "asymmetry": 0.18, "Vzz_axis": "at 22° to its shortest bond (to P)", "isotope": "17O", "quadrupole_coupling_size_MHz": 7.3, "highest_NQR_line_MHz": 2.18}}}, "structure": {"cell": {"a": 6.506, "b": 8.069, "c": 6.95, "beta": 115.47}, "sites": [["Rh", "4a", 0, 0, 0], ["P", "4e", 0, 0.3228, 0.25], ["O", "4e", 0, 0.9196, 0.25], ["O", "8f", 0.1136, 0.2166, 0.1386], ["O", "8f", 0.1809, 0.4347, 0.4155]], "relaxed_in": "r²SCAN", "starting_structure": "a calculated one from the Open Quantum Materials Database"}, "ground_state": {"method": "r²SCAN", "program": "dft", "energy_above_hull_meV_per_atom": 91, "magnetic_order": "ferromagnetic"}, "notes_on_the_results": {"notes": ["By Löwdin's projections, O1's p orbital along the axis of Vzz holds 1.48 electrons, and the two across it 1.57 each on average; O2's p orbital along the axis of Vzz holds 1.49 electrons, and the two across it 1.74 each on average; O3's p orbital along the axis of Vzz holds 1.49 electrons, and the two across it 1.75 each on average. These counts move charge from anions to cations, so they compare only between sites with like neighbours, and to about 0.03 electron. In our tests such counts followed large changes of a gradient, but not always those of about 10%.", "At Rh and P, a coarser mesh of k-points may change the gradient by up to a quarter, or by 0.04 × 10²¹ V/m² where it is small.", "The remaining notes are on the crystal's structure and ground state.", "The ground state leaves out spin–orbit coupling, which is strong on Rh, and can change or remove the moments, and with them the order and any gap."]}, "run_times": {"this_property": ["r²SCAN single point with electric field gradients, 2 runs (14 atoms, spin-polarised): 29 s (528 k-points) and 47 s (1,152 k-points) on 16 vCPUs (AMD EPYC).", "r²SCAN single point (14 atoms, 768 k-points, spin-polarised): 41 s on 16 vCPUs (AMD EPYC).", "Together these used 31 vCPU-minutes."]}}